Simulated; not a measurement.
{"formula": "La2AgBiS5", "space_group": "Pnma", "property": "lattice thermal conductivity", "of": {"temperature_K": 600}, "method": {"name": "the phonons' Boltzmann equation with three-phonon, four-phonon and isotope scattering, and wave-like tunnelling between branches, on forces from r²SCAN", "program": "The DFT code, phono3py 4.13 and FourPhonon 1.3, with our own scripts for the force constants", "known_error": "In our tests near 300 K, some in PBEsol, crystals that were too anharmonic for this method or had imaginary modes came out at 0.3 to 4 times the measured value."}, "notes": ["The crystal is taken as perfectly ordered, and any mixing of its elements on one kind of site, as in a solid solution, would usually lower the conductivity, and greatly if their masses differ widely.", "An element's sites are numbered in the order in which the structure lists them.", "Wavevectors q are in the reciprocal axes of the conventional cell.", "The vibrations are calculated without spin–orbit coupling, which can shift them with such heavy atoms.", "The remaining notes are on the crystal's structure and ground state.", "r²SCAN puts Cu's and Ag's filled d levels too high, so such a compound's gap is typically 0.6 to 1.1 eV too narrow, and can close.", "With spin–orbit coupling a gap in r²SCAN is usually too narrow, so it needn't be nearer the real one than the gap without."], "caution": "Some of these results are doubtful; see the notes after them.", "structure": {"cell": {"a": 12.074, "b": 4.033, "c": 17.684}, "sites": [["Ag", "4c", 0.1057, 0.25, 0.0061], ["La", "4c", 0.1217, 0.25, 0.405], ["La", "4c", 0.4583, 0.25, 0.3182], ["Bi", "4c", 0.2022, 0.25, 0.6375], ["S", "4c", 0.2, 0.25, 0.8817], ["S", "4c", 0.2416, 0.25, 0.2318], ["S", "4c", 0.3903, 0.25, 0.0299], ["S", "4c", 0.4214, 0.25, 0.5928], ["S", "4c", 0.49, 0.25, 0.8021]], "relaxed_in": "r²SCAN", "starting_structure": "a guess, made by putting other elements into another crystal's structure, and relaxing or resizing it with learned potentials"}, "values": {"conductivity_W_per_m_K": null}, "ground_state": {"method": "r²SCAN", "program": "dft", "energy_above_hull_meV_per_atom": 0, "magnetic_order": "none"}, "notes_on_the_results": {"notes": ["The conductivity isn't settled, since at 600 K the calculated widths of its phonons are on average 18.6% of their frequencies, counting none as over 100%, and we trust this perturbation theory only up to 8%. Without four-phonon scattering, whose calculated rates are unsure once they are so high, the mean width would be 11.8%. The fitted force constants give no imaginary phonon.", "The solution itself came to 0.44 W/(m K), as a mean over directions. That and the figures below may be far off, and count as no values. In our tests, crystals that were too anharmonic mostly came out at 0.4 to 0.9 times their measured conductivities, but CuI at 4 times. The force constants were fitted to the forces in 40 randomly displaced supercells, with Born charges found by perturbation theory with r²SCAN.", "By direction, the solution came to 0.38 W/(m K) along a, 0.61 along b and 0.34 along c.", "The heat capacity is 1.71 MJ/(m³ K). In displacements as large as classical thermal motion's, the cubic forces are 27% of the harmonic ones. The strongest bonds set that figure, which says little of a loosely held atom. Over all the modes, most of which carry little heat, the phonons' widths are on average 18.6% of their frequencies, and would be 11.8% without four-phonon scattering. Four-phonon collisions make 26% of the scattering of those that carry the heat.", "Half of the heat is carried by phonons below 82 cm⁻¹, and nine tenths below 157, in a spectrum that reaches 305. Half is carried by free paths of over 0.86 nm, in modes that hold 4.2% of the heat capacity. Half is carried by phonons that are faster than 1.2 km/s, and half by those that live longer than 0.65 ps. These medians follow whichever modes still carry the heat, so more scattering can raise them.", "By frequency, in steps of 25 cm⁻¹ from zero, the shares of the heat are 14, 12, 22, 16, 13, 12, 3, 3 and 2%, with 4% above 225. By branch, counted from the lowest at each wavevector, the first 6 carry 6, 8, 1, 1, 0 and 0%, and the other 102 together 84%.", "These are the 8 modes with the largest shares of the heat on this mesh of 99 wavevectors, each with its number of equivalent wavevectors, its frequency, speed and lifetime, and their joint share: branch 1 at q = (1/3, 0, 0), ×2, 18 cm⁻¹, 1.8 km/s, 6.0 ps, 3.4%; branch 2 at q = (0, 0, 1/3), ×2, 13 cm⁻¹, 2.0 km/s, 5.5 ps, 2.4%; branch 2 at q = (0, 1/11, 0), ×2, 16 cm⁻¹, 1.9 km/s, 3.8 ps, 1.8%; branch 2 at q = (1/3, 0, 0), ×2, 18 cm⁻¹, 1.8 km/s, 2.5 ps, 1.5%; branch 33 at q = (1/3, 2/11, 0), ×4, 90 cm⁻¹, 3.0 km/s, 0.89 ps, 1.4%; branch 1 at q = (0, 1/11, 1/3), ×4, 19 cm⁻¹, 1.7 km/s, 2.0 ps, 1.3%; branch 45 at q = (1/3, 3/11, 1/3), ×8, 124 cm⁻¹, 2.4 km/s, 0.65 ps, 1.3%; branch 36 at q = (1/3, 2/11, 1/3), ×8, 96 cm⁻¹, 2.2 km/s, 0.74 ps, 1.2%. The modes nearest Γ also stand for the longer waves that the mesh misses, so their shares, and those of the lowest frequencies, depend on the mesh. The four-phonon rates are sampled at random, so the lifetime and share of a mode that is scattered mostly that way can be far off.", "It would be 16% higher without four-phonon scattering, the same with one isotope of each element, and the same by relaxation times, which treat every collision as resisting the flow. Tunnelling between modes gives 71% of it, or 0.32 W/(m K), which is left out of the shares of the heat above. In grains of 100 nm, whose walls scatter every phonon, it is 0.44 W/(m K), or 100% as much. That includes 0.32 W/(m K) of tunnelling, which was calculated again with the walls' scattering added to the modes' widths. Of the heat in those grains, tunnelling aside, half is carried below 83 cm⁻¹ and nine tenths below 158, and the lowest three branches carry 14%. With tunnelling, the conductivity within such a grain is 0.38 W/(m K) along a, 0.60 along b and 0.34 along c. Tunnelling isn't calculated again for the mean values without four-phonon scattering and with one isotope of each element, but is held at 0.32 W/(m K).", "By the fitted force constants, the lowest optical mode at Γ is 16 cm⁻¹, moving the atoms mostly along b, with 52% of its kinetic energy on Ag, 19% on La (16% on La2), 17% on Bi and 12% on S; and the lowest mode of the waves that double the cell, at q = (0, 0, 1/2), is 14 cm⁻¹, moving the atoms mostly along b, with 37% of its kinetic energy on Ag, 26% on La (17% on La2), 21% on Bi and 15% on S. Under 40 cm⁻¹ the fit can be off by tens of cm⁻¹, and can hide a weak instability. A mode can be low because its atoms are heavy, so these shares needn't show which atom is held most loosely.", "At 600 K its phonons are strongly damped. Heat then also shifts their frequencies, which is left out, and can change the value by a third or more.", "A separate calculation of its harmonic spectrum, by frozen waves, found no imaginary mode at its own wavevectors.", "The remaining notes are on the crystal's structure and ground state.", "The ground state's band edges weren't searched for again with spin–orbit coupling, so its gap with that may be too wide."]}, "run_times": {"this_property": ["Drawing of randomly displaced supercells: 2 s on 4 vCPUs (AMD EPYC).", "r²SCAN single point, 44 runs: from 21 s (144 atoms, 2 k-points) to 3.0 min (180 atoms, 2×2×2 k-mesh) on 16 vCPUs, summing to 38 min.", "r²SCAN DFPT permittivity and Born charges with their ground state (36 atoms, 20 k-points, further k-points of its own for the field's response): 2.9 min on 16 vCPUs (AMD EPYC).", "phono3py and FourPhonon, phonon Boltzmann transport with three-phonon scattering and randomly sampled four-phonon processes, after a fit of force constants to given forces (36 atoms, 99 three-phonon q-points): 7.0 min on 16 vCPUs (AMD EPYC).", "Together these used 13 vCPU-hours."]}}